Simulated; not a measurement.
{"formula": "KPuO2", "space_group": "P6_3/mmc", "property": "band gap", "method": {"name": "HSE06, without phonons or spin–orbit coupling", "program": "dft", "known_error": "We have no test on such magnets, and in our tests on four magnetic dioxides of actinides HSE06 missed the measured gap by 0.3 eV on average."}, "notes": ["Spin–orbit coupling, which is left out, splits a partly filled f shell, and may change this gap markedly.", "The remaining notes are on the crystal's structure and ground state.", "A partly filled 5f shell has several states in r²SCAN, and a calculation can end in one that is up to 0.1 eV per atom above the lowest, with another gap and another ranking of the magnetic orders.", "r²SCAN puts the filled 5f levels of plutonium too high and the empty ones too low, so the real gap may be much wider than r²SCAN's, as it was by 1.5 to 2 eV in our tests of three dioxides.", "r²SCAN can choose the wrong magnetic order, or give one to a crystal that really has none."], "caution": "The crystal's structure or ground state is in some doubt; see the notes after the results.", "values": {"band_gap_eV": 1.54, "gap_type": "direct", "valence_top_at": "Γ", "conduction_bottom_at": "Γ", "least_direct_gap_eV": 1.54, "band_gap_with_spin_orbit_eV": null}, "structure": {"cell": {"a": 3.592, "c": 12.458}, "sites": [["K", "2c", "1/3", "2/3", 0.25], ["Pu", "2a", 0, 0, 0], ["O", "4f", "1/3", "2/3", 0.595]], "relaxed_in": "r²SCAN", "starting_structure": "a calculated one from the Alexandria database"}, "ground_state": {"method": "r²SCAN", "program": "dft", "energy_above_hull_meV_per_atom": 5, "band_gap_eV": 0.37, "band_gap_with_spin_orbit_eV": 0.33, "magnetic_order": "ferromagnetic", "kind_of_order_is_decided_in_this_method": false}, "notes_on_the_results": {"notes": ["Both edges belong to the majority spin.", "HSE06 with spin–orbit coupling isn't set up here for magnets. The change that the coupling makes in r²SCAN would leave a gap of 1.49 eV, but what it does to this partly filled shell there needn't hold in HSE06.", "The remaining notes are on the crystal's structure and ground state.", "The crystal lies 5 meV per atom above another structure of this formula, one from Alexandria in space group R-3m.", "The ground state's moments on plutonium are the spins alone, without the orbital moments that spin–orbit coupling brings. The real moments on plutonium, and their order, may be quite different, or they may vanish.", "The magnetic order is undecided, since the lowest states are too close to rank with confidence.", "A distortion to a lower symmetry strains the crystal by up to 0.7% and shifts atoms by up to 0.03 Å, which is averaged out in the structure that is given."]}, "run_times": {"this_property": ["HSE06 single point with band energies, 2 runs (8 atoms, 60 k-points, bands at 7 k-points, spin-polarised): 91 s to 5.2 min each on 16 vCPUs (Intel Xeon).", "PBEsol+U single point, 3 runs (8 atoms, 16 k-points, spin-polarised): 6 to 21 s each on 4 vCPUs (Intel Xeon), summing to 34 s.", "PBEsol+U search for the lowest filling of the orbitals (8 atoms, 16 k-points, spin-polarised, light settings): 35 s on 4 vCPUs (Intel Xeon).", "Together these used 1.9 vCPU-hours."]}}